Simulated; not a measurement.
{"formula": "ScMg4Zn7", "space_group": "P3m1", "property": "plasma frequency and Fermi velocity", "method": {"name": "r²SCAN", "program": "The DFT code and BoltzTraP2 26.3.1", "known_error": "In our tests on 28 metals, its plasma frequencies missed the measured ones by 13% in the median and were mostly too high, most of all in the magnets Fe and FeSn, at 1.7 and 2.6 times the measured."}, "notes": ["BoltzTraP2 interpolated the bands from 316 irreducible k-points. The sums over the Fermi surface are at 300 K, without spin–orbit coupling. The plasma frequency is Drude's, unscreened. All electrons are taken to have one mean free path λ, which isn't calculated. Correlations that make electrons heavier are left out."], "values": {"plasma_frequency_eV": 4.1, "rms_fermi_velocity_1e5_m_per_s": 5.57, "resistivity_times_mean_free_path_1e-16_ohm_m2": 17.4, "lowest_plasma_frequency_eV": 3.87, "highest_plasma_frequency_eV": 4.21, "resistivity_times_mean_free_path_along_best_axis_1e-16_ohm_m2": 16.5, "resistivity_times_mean_free_path_along_worst_axis_1e-16_ohm_m2": 19.5}, "structure": {"cell": {"a": 5.2, "c": 8.656}, "sites": [["Sc", "1a", 0, 0, 0], ["Mg", "1a", 0, 0, 0.3663], ["Mg", "1b", "1/3", "2/3", 0.5075], ["Mg", "1b", "1/3", "2/3", 0.8758], ["Mg", "1c", "2/3", "1/3", 0.4409], ["Zn", "1c", "2/3", "1/3", 0.9389], ["Zn", "3d", 0.4964, 0.5036, 0.1802], ["Zn", "3d", 0.8379, 0.1621, 0.6965]], "relaxed_in": "r²SCAN", "starting_structure": "a calculated one, made by putting other elements into a structure from the Materials Project or the Crystallography Open Database and relaxing it with the learned potential PET-OMat"}, "ground_state": {"method": "r²SCAN", "program": "dft", "energy_above_hull_meV_per_atom": 23, "magnetic_order": "none"}, "notes_on_the_results": {"notes": ["The plasma frequency is 4.21 eV in the ab plane and 3.87 along c, with a root mean square of 4.10. On their own k-mesh, these sums have 0.35 states per eV and atom at the Fermi level.", "The resistivity times λ is 16.5 × 10⁻¹⁶ Ω m² in the ab plane and 19.5 along c, with a harmonic mean of 17.4."]}, "run_times": {"this_property": ["r²SCAN single point with band energies, 5 runs (12 atoms, 288 k-points): from 9 s (bands at 54 k-points) to 34 s (bands at 316 k-points) on 16 vCPUs (AMD EPYC), summing to 1.9 min.", "BoltzTraP2, band interpolation and Boltzmann transport, 3 runs (12 atoms, 8 bands): from 6 s (54 irreducible k-points) to 7 s (316 irreducible k-points) on 4 vCPUs (AMD EPYC), summing to 20 s.", "Together these used 31 vCPU-minutes."]}}